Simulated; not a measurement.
{"formula": "SrPtGeO5", "space_group": "C2/c", "property": "Seebeck coefficient against doping and temperature", "of": {"carriers": "electrons"}, "method": {"name": "Boltzmann equation at a constant relaxation time, on HSE06's bands with spin–orbit coupling, as our own script fitted them to its levels and r²SCAN's", "program": "The DFT code and BoltzTraP2 26.3.1", "known_error": "In our tests on 16 doped crystals with gaps under 1 eV in r²SCAN, it missed 66 measured coefficients by 20 μV/K in the median, and nine in ten by under 70."}, "notes": ["BoltzTraP2 interpolated the bands from 343 k-points that symmetry leaves distinct, and misses further points near the edges by about 2 meV.", "Each mass is that of one parabolic band with as many electrons and the same conductivity or Seebeck coefficient.", "The values without an axis are for grains of all orientations side by side. In so low a symmetry the axes are the conductivity's principal ones, which are found anew at each doping and temperature.", "While one sign of carrier conducts, the coefficient depends on how the relaxation time changes with energy, and not on its length. The second set of values has scattering in proportion to the density of states, which in doped crystals missed measurements by more, nearly always falling short, and sometimes had the wrong sign.", "The highest power factor is sought among the dopings of 10¹⁷ to 10²¹ per cm³ that give the coefficient the carriers' own sign, and leave the Fermi level within 0.5 eV of the gap.", "Doping only moves the Fermi level in the static crystal's bands, which is crude at 10²¹ per cm³. Phonon drag and polarons are left out, and whether the crystal can be so doped or so heated isn't calculated."], "caution": "The crystal's structure or ground state is in some doubt; see the notes after the results.", "values": {"net_doping_per_cm3": [1e+18, 1e+19, 1e+20, 1e+21], "seebeck_coefficient_microvolt_per_K": {"300 K": [-491, -297, -124, -28], "600 K": [-585, -388, -199, -68], "900 K": [-644, -447, -255, -105]}, "seebeck_coefficient_with_scattering_by_density_of_states_microvolt_per_K": {"300 K": [-432, -241, -85, 17], "600 K": [-526, -329, -144, 4], "900 K": [-577, -380, -187, -24]}, "seebeck_coefficient_by_axis_microvolt_per_K": {"best conducting": {"300 K": [-493, -298, -125, -24], "600 K": [-586, -388, -199, -56], "900 K": [-640, -442, -249, -91]}, "second": {"300 K": [-490, -295, -124, -38], "600 K": [-586, -389, -201, -86], "900 K": [-653, -456, -265, -126]}, "third": {"300 K": [-489, -295, -123, -11], "600 K": [-579, -382, -192, -38], "900 K": [-629, -431, -237, -71]}}, "conductivity_over_relaxation_time_1e18_per_ohm_m_s": {"300 K": [0.034, 0.33, 3.2, 22], "600 K": [0.031, 0.3, 2.9, 20], "900 K": [0.027, 0.26, 2.5, 18]}, "conductivity_over_relaxation_time_by_axis_1e18_per_ohm_m_s": {"best conducting": {"300 K": [0.049, 0.49, 4.8, 33], "600 K": [0.046, 0.45, 4.4, 30], "900 K": [0.039, 0.39, 3.8, 26]}, "second": {"300 K": [0.041, 0.41, 3.9, 27], "600 K": [0.037, 0.37, 3.6, 26], "900 K": [0.033, 0.33, 3.2, 25]}, "third": {"300 K": [0.01, 0.1, 0.95, 5.8], "600 K": [0.0089, 0.089, 0.85, 5.0], "900 K": [0.0074, 0.074, 0.7, 4.3]}}, "fermi_level_above_the_conduction_band_bottom_eV": {"300 K": [-0.08, -0.02, 0.07, 0.3], "600 K": [-0.22, -0.1, 0.04, 0.27], "900 K": [-0.39, -0.21, -0.02, 0.24]}, "conductivity_mass_in_electron_masses": {"300 K": [0.84, 0.84, 0.88, 1.3], "600 K": [0.92, 0.92, 0.96, 1.4], "900 K": [1.1, 1.1, 1.1, 1.5]}, "seebeck_mass_in_electron_masses": {"300 K": [0.98, 0.99, 1.0, 0.94], "600 K": [1.0, 1.0, 1.0, 1.2], "900 K": [1.1, 1.1, 1.1, 1.3]}, "highest_power_factor_over_relaxation_time_1e10_W_per_m_K2_s": {"300 K": 5.0, "600 K": 13, "900 K": 21}, "doping_at_that_power_factor_per_cm3": {"300 K": 9e+19, "600 K": 2e+20, "900 K": 4e+20}, "seebeck_coefficient_at_that_power_factor_microvolt_per_K": {"300 K": -134, "600 K": -147, "900 K": -147}, "gap_of_these_bands_eV": 1.9}, "structure": {"cell": {"a": 6.787, "b": 9.234, "c": 7.28, "beta": 115.48}, "sites": [["Sr", "4e", 0, 0.3403, 0.25], ["Pt", "4a", 0, 0, 0], ["Ge", "4e", 0, 0.6944, 0.25], ["O", "4e", 0, 0.085, 0.25], ["O", "8f", 0.1033, 0.2029, 0.6077], ["O", "8f", 0.1911, 0.4263, 0.9293]], "relaxed_in": "r²SCAN", "starting_structure": "a calculated one from the Alexandria database"}, "ground_state": {"method": "r²SCAN", "program": "dft", "energy_above_hull_meV_per_atom": 34, "magnetic_order": "none"}, "notes_on_the_results": {"notes": ["The bands are r²SCAN's, corrected by a fit to HSE06's own levels at 40 k-points. Near the edges the fit misses a point that is left out of it by about 3 meV, on average.", "The bands have a gap of 1.90 eV, against a gap of 0.61 eV in r²SCAN with spin–orbit coupling.", "Within 0.3 eV of their bottom, the conduction bands have minima at the zone-boundary point k = (0, 1, 0) (one valley). Here k is in the reciprocal axes of the conventional cell. Valleys with a barrier of under 15 meV between them count as one.", "The remaining notes are on the crystal's structure and ground state.", "In our tests on compounds of Rh, Ir, Pd, Pt or Au with oxygen or a halogen, so narrow a gap in r²SCAN was typically 45 to 65% narrower than HSE06's, which may itself be too wide."]}, "run_times": {"this_property": ["r²SCAN+SOC single point with band energies, 8 runs (16 atoms, 100 k-points): from 11 s (bands at 10 k-points) to 64 s (bands at 54 k-points) on 16 vCPUs, summing to 4.8 min.", "Gaussian-process model of a hybrid's correction to the bands, 3 runs: 1 s each on 4 vCPUs (AMD EPYC), summing to 3 s.", "HSE06+SOC single point with band energies, 3 runs (16 atoms, 3×3×3 k-mesh, light settings): from 63 s (bands at 9 k-points) to 3.4 min (bands at 12 k-points) on 16 vCPUs, summing to 6.8 min.", "BoltzTraP2, band interpolation and Boltzmann transport (16 atoms, 5 bands, 343 irreducible k-points): 4 s on 4 vCPUs (AMD EPYC).", "BoltzTraP2, band interpolation and search for valleys (16 atoms, 5 bands, 343 irreducible k-points): 2 s on 4 vCPUs (AMD EPYC).", "Together these used 3.1 vCPU-hours."]}}